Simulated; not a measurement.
{"formula": "Sn2IF3", "space_group": "C222_1", "property": "Raman spectrum", "method": {"name": "harmonic modes at Γ, from force constants, Born charges and Raman tensors by perturbation theory in r²SCAN, with Placzek's formula for a powder's areas at 532 nm and 300 K, off resonance", "program": "The DFT code, with our own scripts for the modes, their symmetries and their areas", "known_error": "In our tests on 40 insulators, half of 110 measured Raman lines were met within 1.4%, and nine in ten within 7%; the line of largest area was the one that is measured strongest in 8 of 10 crystals (whose spectra we took from memory), and no efficiency was set against a measured one."}, "notes": ["Strongest means of largest area. Widths aren't calculated, and a narrow line may stand taller.", "Only a few kinds of bond are examined in naming a mode's motion, so it may also stretch others.", "Stability away from Γ wasn't calculated.", "The values leave out spin–orbit coupling.", "The remaining notes are on the crystal's structure and ground state.", "The gap of a halide in r²SCAN is typically 25 to 35% too narrow, by our tests.", "With spin–orbit coupling a gap in r²SCAN is usually too narrow, so it needn't be nearer the real one than the gap without."], "caution": "Some of these results are doubtful; see the notes after them.", "structure": {"cell": {"a": 4.418, "b": 14.121, "c": 9.008}, "sites": [["Sn", "8c", 0.0528, 0.141, 0.0382], ["I", "4b", 0, 0.4989, 0.25], ["F", "4b", 0, 0.2068, 0.25], ["F", "8c", -0.0079, 0.2884, 0.9591]], "relaxed_in": "r²SCAN", "starting_structure": "a calculated one from the Materials Project"}, "values": {"lines_allowed_by_symmetry": 33, "strongest_line_cm-1": 55, "strongest_line_percent_of_area": 32, "strongest_line_efficiency_1e-9_per_cm_per_sr": 630, "total_efficiency_1e-9_per_cm_per_sr": 2000, "lines": [{"frequency_cm-1": 22, "symmetry": "B1", "area_percent_of_strongest": null, "kinetic_energy_and_motion": "Sn 82%"}, {"frequency_cm-1": 39, "symmetry": "A", "area_percent_of_strongest": null, "kinetic_energy_and_motion": "Sn 89%"}, {"frequency_cm-1": 43, "symmetry": "B3", "area_percent_of_strongest": null, "kinetic_energy_and_motion": "I 67%, Sn 33%"}, {"frequency_cm-1": 46, "symmetry": "B1", "area_percent_of_strongest": null, "kinetic_energy_and_motion": "I 72%, Sn 25%"}, {"frequency_cm-1": 51, "symmetry": "A", "area_percent_of_strongest": 71, "kinetic_energy_and_motion": "I 92%"}, {"frequency_cm-1": 53, "symmetry": "B1", "area_percent_of_strongest": 5, "kinetic_energy_and_motion": "I 93%"}, {"frequency_cm-1": 55, "symmetry": "B3", "area_percent_of_strongest": 100, "kinetic_energy_and_motion": "Sn 70%, I 25%"}, {"frequency_cm-1": 59, "symmetry": "B2", "area_percent_of_strongest": 5, "kinetic_energy_and_motion": "I 67%, Sn 32%"}, {"frequency_cm-1": 72, "symmetry": "B3", "area_percent_of_strongest": 6, "kinetic_energy_and_motion": "I 72%, Sn 23%"}, {"frequency_cm-1": 74, "symmetry": "B1", "area_percent_of_strongest": 36, "kinetic_energy_and_motion": "Sn 95%"}, {"frequency_cm-1": 76, "symmetry": "B2", "area_percent_of_strongest": 3, "kinetic_energy_and_motion": "Sn 94%"}, {"frequency_cm-1": 91, "symmetry": "A", "area_percent_of_strongest": 15, "kinetic_energy_and_motion": "Sn 70%, F 30%"}, {"frequency_cm-1": 102, "symmetry": "B3", "area_percent_of_strongest": "<1", "kinetic_energy_and_motion": "F 67%, Sn 28%"}, {"frequency_cm-1": 108, "symmetry": "B2", "area_percent_of_strongest": "<1", "kinetic_energy_and_motion": "Sn 79%, F 21%"}, {"frequency_cm-1": 120, "symmetry": "A", "area_percent_of_strongest": 1, "kinetic_energy_and_motion": "F 57%, Sn 43%"}, {"frequency_cm-1": 136, "symmetry": "B3", "area_percent_of_strongest": "<1", "kinetic_energy_and_motion": "F 60%, Sn 40%"}, {"frequency_cm-1": 140, "symmetry": "A", "area_percent_of_strongest": 6, "kinetic_energy_and_motion": "F 66%, Sn 33%"}, {"frequency_cm-1": 154, "symmetry": "B2", "area_percent_of_strongest": "<1", "kinetic_energy_and_motion": "F 94%"}, {"frequency_cm-1": 160, "symmetry": "B1", "area_percent_of_strongest": "<1", "kinetic_energy_and_motion": "F 95%"}, {"frequency_cm-1": 173, "symmetry": "B3", "area_percent_of_strongest": 1, "kinetic_energy_and_motion": "F 88%"}, {"frequency_cm-1": 181, "symmetry": "B1", "area_percent_of_strongest": "<1", "kinetic_energy_and_motion": "F 81%, Sn 18%"}, {"frequency_cm-1": 217, "symmetry": "A", "area_percent_of_strongest": 14, "kinetic_energy_and_motion": "F 71%, Sn 29%; stretches Sn–F"}, {"frequency_cm-1": 219, "symmetry": "B3", "area_percent_of_strongest": "<1", "kinetic_energy_and_motion": "F 68%, Sn 31%; stretches Sn–F"}, {"frequency_cm-1": 271, "symmetry": "B1", "area_percent_of_strongest": "<1", "kinetic_energy_and_motion": "F 93%; stretches Sn–F"}, {"frequency_cm-1": 284, "symmetry": "B2", "area_percent_of_strongest": "<1", "kinetic_energy_and_motion": "F 90%; stretches Sn–F"}, {"frequency_cm-1": 302, "symmetry": "A", "area_percent_of_strongest": 20, "kinetic_energy_and_motion": "F 81%, Sn 19%; stretches Sn–F"}, {"frequency_cm-1": 304, "symmetry": "B3", "area_percent_of_strongest": "<1", "kinetic_energy_and_motion": "F 99%; stretches Sn–F"}, {"frequency_cm-1": 309, "symmetry": "A", "area_percent_of_strongest": 19, "kinetic_energy_and_motion": "F 89%; stretches Sn–F"}, {"frequency_cm-1": 316, "symmetry": "B2", "area_percent_of_strongest": "<1", "kinetic_energy_and_motion": "F 76%, Sn 24%"}, {"frequency_cm-1": 345, "symmetry": "B1", "area_percent_of_strongest": "<1", "kinetic_energy_and_motion": "F 99%; stretches Sn–F"}, {"frequency_cm-1": 359, "symmetry": "B2", "area_percent_of_strongest": "<1", "kinetic_energy_and_motion": "F 98%; stretches Sn–F"}, {"frequency_cm-1": 383, "symmetry": "B3", "area_percent_of_strongest": 2, "kinetic_energy_and_motion": "F 94%; stretches Sn–F"}, {"frequency_cm-1": 389, "symmetry": "B1", "area_percent_of_strongest": "<1", "kinetic_energy_and_motion": "F 94%; stretches Sn–F"}], "optical_modes_by_where_symmetry_allows_them": {"Raman": "8A", "Raman and infrared": "9B1 + 7B2 + 9B3"}, "mean_electronic_permittivity": 4.48}, "ground_state": {"method": "r²SCAN", "program": "dft", "energy_above_hull_meV_per_atom": 0, "magnetic_order": "none"}, "notes_on_the_results": {"notes": ["Its lines under 50 cm⁻¹ aren't counted among the strongest, in the shares or in the efficiencies. They lie close to the laser's own line, and their areas go nearly as the inverse square of an unsure frequency. As calculated, and in percent of the strongest line above 50 cm⁻¹, those areas are 1 at 22, 69 at 39, 3 at 43 and 2 at 46 cm⁻¹.", "The line at 51 cm⁻¹ is 71% as strong as the strongest, so the calculation's error could make them change places.", "In the vibration at 55 cm⁻¹, with the largest move of an atom taken as 0.1 Å, the first-order changes of length include −0.02 to +0.02 Å for Sn–F (2.14 to 2.22 Å long, and changing most at 2.14).", "With a least direct gap of only 3.01 eV in r²SCAN, the Raman strengths are rough, and in our test a gap of 1.2 eV gave ZnO the wrong strongest line. They grow fast as a gap narrows, so any error in the gap shows in them, and a laser of 2.33 eV that is near the real gap, or above it, gives other strengths, by resonance.", "Polar modes are given at their transverse frequencies, with only the Raman area that is scattered within about 15 cm⁻¹ of those. Their longitudinal and oblique waves scatter at other frequencies, up to 441 cm⁻¹, and are left out of the lines, the total and the shares."]}, "run_times": {"this_property": ["r²SCAN DFPT Γ-point phonons, permittivity and Born charges with their ground state (12 atoms, 45 k-points, further k-points of its own for the field's response): 42 s on 16 vCPUs (AMD EPYC).", "r²SCAN DFPT Γ-point phonons with their ground state (12 atoms, 144 k-points): 59 s on 16 vCPUs (AMD EPYC).", "r²SCAN DFPT Raman tensors and χ⁽²⁾ with their ground state (12 atoms, 12 k-points, 192-point k-mesh for the density and further k-points of its own for the field's response): 2.3 min on 16 vCPUs (AMD EPYC).", "Together these used 64 vCPU-minutes."]}}